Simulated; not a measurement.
{"step": "Hf(NH3)Cl* → Hf(NH3)* + Cl*", "face": "HfN(100)", "about": "Part of a network of reactions for the thermal atomic layer deposition of HfN on itself. The slab was cut from the crystal at rev-vdW-DF2's lattice (a = 4.529 Å), and is 6.9 Å thick, with its lowest 50% of atoms held and Hf and N outermost. In rev-vdW-DF2 it had the lowest surface energy of 6 endings with the film's own formula, of 6 low-index faces that aren't polar, each in its smallest cell. In rev-vdW-DF2's tests of this slab with Cl, CO and an adatom, a finer k-mesh than the energies' moved an energy of adsorption by up to 0.02 eV (1.1%), a wider cell (where the site was the same) by 0.01 eV (0.6%), and more held layers by 0.07 eV (3.0%), where the percentages are of those energies' mean size. Its low work function can bring the program's warning of density in the vacuum, but 7.5 Å more vacuum moved the energies of NH₃, NH₂ and Br by at most 0.001 eV (0.1% of their binding). Vibrations are taken on a rigid slab, so by the reduced mass the stretch of a bond to one of its N, other than H's, can be a quarter or more too low.", "method": "Plane-wave PAW DFT in our DFT code. rev-vdW-DF2 made the structures and vibrations, from starts that learned potentials proposed, and r²SCAN+rVV10, optB88-vdW and RPBE are single points on those structures. optB88-vdW is close kin to rev-vdW-DF2, so their agreement shows little, and RPBE has no dispersion, so it binds large fragments too weakly. A star marks what is adsorbed. Each fragment is alone in its cell on a clean face, where a film that grows is crowded and rough. Energies are electronic, with no zero-point energy unless they say so. The slab is Hf40N40, with its lowest 40 atoms held, in a cell of 1.03 nm² by 25 Å, with a dipole correction. Its k-mesh is 2×2 shifted for structures and 3×3 for energies, which are extrapolated from a Gaussian smearing of 0.2 eV. Each energy had a search for lower electronic states. rev-vdW-DF2's also tested for a magnet, and the other methods have spin only where it found one. Wavenumbers are with the slab held still, so by the reduced mass the stretch of a bond to one of its atoms is too low, by up to about half where that atom is much the lighter. Reactants and products are each at their lowest found, and apart, from runs that aren't among those timed here. Atoms count as bonded within 1.22 times the sum of their covalent radii plus 0.1 Å, and hollows of different stacking aren't told apart.", "search": "The learned potential PET-MAD began 18 scans and 40 guesses with the bonds half made, and refined the lowest, which it also tried at 24 other places. Another learned potential climbed from 32 copies of the lowest tops. DFT tried 1 of the lowest paths, and a lower one may exist. Moves between sites and conformers are taken to be faster than the step. One calculator jumped between all these structures, which is the likely cause of any warning on its trajectory's energy.", "known_errors": ["Against 15 barriers of small molecules on Ru, Rh, Ir and NiAl, derived from measurements (three are those of functionals that match molecular beams, one of them RPBE), the mean absolute error was 0.41 eV (46% of the mean size) in rev-vdW-DF2, 0.50 (55%) in r²SCAN+rVV10, 0.35 (39%) in optB88-vdW and 0.16 (18%) in RPBE. On average rev-vdW-DF2 put the 7 from the gas 0.56 eV (77%) too low, the 5 splittings on the surface 0.29 eV (31%) too low and the 3 recombinations 0.28 eV (22%) too high. In rev-vdW-DF2, 29 differences between them of over 0.2 eV (0.87 on average) were 58% off, and 86% had the right sign. So rev-vdW-DF2 missed our pass mark (0.2 eV and 25%, with differences under 50% off and 85% right in sign). RPBE met it. Trends between faces are barely tested. No measured case had a halogen, a precursor or a large ligand, or was on Mo or a silicide.", "In all 26 whole reactions that were checked against tabulated enthalpies (of metal halides, carbonyls and RuO₄), all four methods put the way from the gaseous precursor to the film too far uphill, by a mean 1.6 to 1.9 eV a molecule (47% to 57% of the mean size). Their spread doesn't show this error, and how it's shared among the steps is unknown.", "A random 162 steps were searched again on PET-MAD alone, about three times as hard and from another seed. In rev-vdW-DF2 its top was over 0.1 eV lower (about 14% of a typical barrier) in 24, and that much higher in 11. Only 10 of the lower ones were converged saddles that lead to the products, and those were at most 0.5 eV lower.", "As a test of the program alone, VASP made r²SCAN+rVV10 single points on the same structures for 1099 steps of smaller fragments without spin. Its barriers differed from our DFT code's by a mean 0.004 eV (0.6% of their mean size), and by at most 0.03."], "outcome": "The top is a saddle that was converged on DFT's forces, with a negative curvature along its mode. DFT relaxations from its two sides gave the structures before and after it. Those could stop at 0.05 eV/Å, so either may be a shelf and no true minimum.", "top_above_the_reactants_eV": {"rev-vdW-DF2": 0.65, "r²SCAN+rVV10": 0.64, "optB88-vdW": 0.61, "RPBE": 0.65, "range": "0.04 eV, 6% of their mean size (0.04 eV without RPBE)"}, "reaction_energy_eV": {"rev-vdW-DF2": 0.64, "r²SCAN+rVV10": 0.55, "optB88-vdW": 0.58, "RPBE": 0.49, "range": "0.15 eV, 27% of their mean size (0.09 eV without RPBE)", "signs": "agree"}, "rates": {"about": "By transition-state theory, at kT/h over the highest in free energy of the top and the two sides, with no tunnelling, diffusion or count of equivalent paths. Where two fragments meet, a constant is per site, and is to be multiplied by both coverages. The adsorbate's atoms vibrate harmonically on a rigid slab, with imaginary modes and those under 50 cm⁻¹ raised to that, which understates the entropy of what is loosely bound.", "°C": [200, 300, 400], "forward": {"rev-vdW-DF2_zero_point_change_to_the_top_eV": 0.0, "rev-vdW-DF2_prefactor_over_the_top_at_300_°C_per_s": "1.1e+12", "log10_rate_constant_per_s": {"rev-vdW-DF2": [5.1, 6.3, 7.2], "r²SCAN+rVV10": [5.2, 6.4, 7.2], "optB88-vdW": [5.6, 6.7, 7.5], "RPBE": [5.1, 6.3, 7.2], "range": [0.5, 0.4, 0.3], "range_without_RPBE": [0.5, 0.4, 0.3]}}, "backward": {"rev-vdW-DF2_zero_point_change_to_the_top_eV": 0.01, "rev-vdW-DF2_prefactor_over_the_top_at_300_°C_per_s": "4.8e+11", "log10_rate_constant_per_s": {"rev-vdW-DF2": [11.4, 11.4, 11.5], "r²SCAN+rVV10": [10.6, 10.8, 10.9], "optB88-vdW": [11.2, 11.3, 11.4], "RPBE": [9.8, 10.1, 10.3], "range": [1.6, 1.3, 1.2], "range_without_RPBE": [0.8, 0.6, 0.6]}}}, "in_rev-vdW-DF2": {"apart": {"Hf(NH3)Cl*": "Hf to 4 Hf and 1 N; Cl to 1 Hf", "Hf(NH3)*": "Hf to 4 Hf and 1 N", "Cl*": "Cl to 1 Hf"}, "along_the_path": {"before": {"eV_against_the_top_on_the_structures_mesh": -0.63, "parting_Hf1–Cl2_Å": 2.5, "bonded": "Hf to 4 Hf and 1 N; Cl to 1 Hf"}, "top": {"eV_against_the_top_on_the_structures_mesh": 0.0, "parting_Hf1–Cl2_Å": 3.49, "bonded": "Hf to 4 Hf and 1 N; Cl to 2 Hf"}, "after": {"eV_against_the_top_on_the_structures_mesh": -0.28, "parting_Hf1–Cl2_Å": 4.73, "bonded": "Hf to 4 Hf and 1 N; Cl to 1 Hf"}}, "at_the_top": {"bonds_to_the_slab_Å": {"Hf1–N(s)": [2.11], "Hf1–Hf(s)": [3.06, 3.06, 3.1, 3.13], "Cl2–Hf(s)": [2.77, 3.02]}, "own_bonds_Å": {"Hf1–N3": 2.36, "N3–H4": 1.03, "N3–H5": 1.03, "N3–H6": 1.04}, "bader_charge_e": -0.25, "bader_charges_e": {"Hf1": 0.53, "Cl2": -0.78, "N3": -1.15, "H4": 0.37, "H5": 0.37, "H6": 0.42}, "work_function_eV": {"clean": 2.87, "with_it": 2.31}, "d_band_centre_of_the_bonded_atoms_when_clean_eV": 1.44, "moment_of_the_cell_μB": 1.26, "largest_move_of_a_slab_atom_Å": 0.18, "wavenumbers_cm-1": "59i 44 71 82 90 128 142 147 176 311 457 537 1168 1571 1592 3212 3369 3427", "structure_Å": "Hf1 0.00 0.00 2.03; Cl2 2.58 -2.32 2.41; N3 0.37 -0.73 4.25; H4 0.74 -0.04 4.92; H5 -0.44 -1.18 4.68; H6 1.10 -1.45 4.09; Hf(s) 2.08 -1.01 0.02; Hf(s) -1.00 -2.01 -0.05; Hf(s) 1.07 2.09 -0.03; Hf(s) -2.03 1.09 -0.04; N(s) 0.03 0.05 -0.08; Hf(s) 3.06 -3.97 -0.08"}}, "notes_on_the_results": {"doubts": ["The minimum just after the top lies 0.23 eV below the products apart, so the way back from there is that much higher."]}, "run_times": ["a search for a fragment's poses with the learned potential PET-MAD (86 atoms): 645 s on 16 vCPUs (Intel Xeon).", "a search for a step's saddles with the learned potential PET-MAD (86 atoms): 433 s on 16 vCPUs (Intel Xeon).", "rev-vdW-DF2 search for a saddle and its ends in our DFT code, with the learned potential PET-MAD choosing the steps (86 atoms): 1,105 s on 16 vCPUs (AMD EPYC).", "rev-vdW-DF2 relaxation of a slab in our DFT code (80 atoms): 41 s on 16 vCPUs (AMD EPYC).", "rev-vdW-DF2 single point on a slab in our DFT code, with a search for lower electronic states, 3 runs (80 to 86 atoms): 50 to 958 s each on 16 vCPUs (AMD EPYC, Intel Xeon).", "r²SCAN+rVV10 single point on a slab in our DFT code, with a search for lower electronic states, 2 runs (80 to 86 atoms): 185 to 1,446 s each on 16 vCPUs (AMD EPYC).", "optB88-vdW single point on a slab in our DFT code, with a search for lower electronic states, 2 runs (80 to 86 atoms): 68 to 618 s each on 16 vCPUs (AMD EPYC).", "RPBE single point on a slab in our DFT code, with a search for lower electronic states, 2 runs (80 to 86 atoms): 60 to 393 s each on 16 vCPUs (AMD EPYC).", "searches for saddles and their ends with a learned potential, and not DFT (86 atoms): 22 s on one shared H100.", "rev-vdW-DF2 force constants of an adsorbate by finite differences in our DFT code (86 atoms): 1,255 s on 16 vCPUs (AMD EPYC)."]}